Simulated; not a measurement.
{"formula": "Sc7Zr2", "space_group": "P-31m", "property": "plasma frequency and Fermi velocity", "method": {"name": "r²SCAN", "program": "The DFT code and BoltzTraP2 26.3.1", "known_error": "In our tests on 28 metals, its plasma frequencies missed the measured ones by 13% in the median and were mostly too high, most of all in the magnets Fe and FeSn, at 1.7 and 2.6 times the measured."}, "notes": ["BoltzTraP2 interpolated the bands from 315 irreducible k-points. The sums over the Fermi surface are at 300 K, without spin–orbit coupling. The plasma frequency is Drude's, unscreened. All electrons are taken to have one mean free path λ, which isn't calculated. Correlations that make electrons heavier are left out.", "These are the figures of the magnetic order that is given, and can change much with that order."], "caution": "The crystal's structure or ground state is in some doubt; see the notes after the results.", "structure": {"cell": {"a": 5.62, "c": 8.045}, "sites": [["Sc", "1a", 0, 0, 0], ["Sc", "6k", 0.334, 0, 0.3251], ["Zr", "2c", "1/3", "2/3", 0]], "relaxed_in": "r²SCAN", "starting_structure": "a calculated one from the Alexandria database"}, "values": {"plasma_frequency_eV": 2.02, "rms_fermi_velocity_1e5_m_per_s": 1.81, "resistivity_times_mean_free_path_1e-16_ohm_m2": 23.5, "lowest_plasma_frequency_eV": 1.78, "highest_plasma_frequency_eV": 2.13, "resistivity_times_mean_free_path_along_best_axis_1e-16_ohm_m2": 21.7, "resistivity_times_mean_free_path_along_worst_axis_1e-16_ohm_m2": 28.5}, "ground_state": {"method": "r²SCAN", "program": "dft", "energy_above_hull_meV_per_atom": 70, "magnetic_order": "antiferromagnetic", "kind_of_order_is_decided_in_this_method": false}, "notes_on_the_results": {"notes": ["The plasma frequency is 2.13 eV in the ab plane and 1.78 along c, with a root mean square of 2.02. On their own k-mesh, these sums have 1.17 states per eV and atom at the Fermi level.", "The resistivity times λ is 21.7 × 10⁻¹⁶ Ω m² in the ab plane and 28.5 along c, with a harmonic mean of 23.5.", "The remaining notes are on the crystal's structure and ground state.", "Another structure of this formula, one built by analogy with a form of Zr₂Ni₇, in space group Cmcm, lies 54 meV per atom below the crystal.", "The magnetic order is undecided, since the lowest states are too close to rank with confidence. DFT often gives a metal weak moments that the real one lacks, so this one's may not be real."]}, "run_times": {"this_property": ["r²SCAN single point with band energies, 5 runs (9 atoms, 375 k-points, spin-polarised): from 33 s (bands at 50 k-points) to 1.9 min (bands at 320 k-points) on 16 vCPUs (AMD EPYC), summing to 5.5 min.", "BoltzTraP2, band interpolation and Boltzmann transport, 3 runs (9 atoms, 16 bands): from 5 s (50 irreducible k-points) to 6 s (315 irreducible k-points) on 4 vCPUs (AMD EPYC), summing to 16 s.", "Together these used 89 vCPU-minutes."]}}